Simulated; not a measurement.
{"fragment": "O", "formula": "O", "covered_by": "O*, 6 in the cell, or 6.0 a nm²", "face": "Rh(111)", "about": "Part of a network of reactions for the thermal atomic layer deposition of Rh on itself. The slab was cut from the crystal at rev-vdW-DF2's lattice (a = 3.811 Å), and is 6.6 Å thick, with its lowest 50% of atoms held. In rev-vdW-DF2's tests of this slab with Cl, CO and an adatom, a finer k-mesh than the energies' moved an energy of adsorption by up to 0.01 eV (0.6%), a wider cell (where the site was the same) by 0.04 eV (2.1%), and more held layers by 0.06 eV (3.0%), where the percentages are of those energies' mean size. The clean slab has no moment in rev-vdW-DF2, but r²SCAN+rVV10 has a magnetic state that is 3 meV an atom lower, which isn't used.", "method": "Plane-wave PAW DFT in our DFT code. rev-vdW-DF2 made the structures and vibrations, from starts that learned potentials proposed, and r²SCAN+rVV10, optB88-vdW and RPBE are single points on those structures. optB88-vdW is close kin to rev-vdW-DF2, so their agreement shows little. RPBE has no dispersion, so it binds large fragments too weakly, to the slab and to each other. A star marks what is adsorbed. Energies are electronic, with no zero-point energy unless they say so. PET-MAD ran with D3 dispersion. The slab is Rh64, with its lowest 32 atoms held, in a cell of 1.01 nm² by 20 Å, with a dipole correction. Its k-mesh is 2×2 shifted for structures and 3×3 shifted for energies, which are extrapolated from a Gaussian smearing of 0.2 eV. Each energy had a search for lower electronic states. rev-vdW-DF2's also tested for a magnet, and the other methods have spin only where it found one. In a bond or a structure the slab's atoms are marked (s) and the layer's (l), and z is from the slab's highest atom under the layer alone. Atoms count as bonded within 1.22 times the sum of their covalent radii plus 0.1 Å, and hollows of different stacking aren't told apart. Wavenumbers are with the slab held still, so by the reduced mass the stretch of a bond to one of its atoms is too low, by up to about half where that atom is much the lighter. The layer is held still too, so the stretch of a heavy atom's bond to one of its light atoms can be several times too low. The layer's copies are spectators, and whatever the equation names is added to them. Every structure has that same count, which stay whole on the slab but are arranged anew, and its energy is taken against the layer alone, as its own search arranged it, which needn't be the lowest way. What is added can squeeze the spectators into the rest of a small cell, which can cost more than on a wide face at this coverage. Only a metal atom that is added, bare or in a complex, may bond to spectators, and not if one of its ligands is their like. Any other bond to one counts as another species, and so as another step. Whether such a layer would form, or last at a process's temperature, isn't tested here.", "the_layer_alone_in_rev-vdW-DF2": {"copies_by_their_bonds": {"O to 3 Rh": 6}}, "known_errors": ["Against 9 binding energies of H, O and small molecules on Ru, Rh and Ir, derived from measurements, the mean absolute error was 0.33 eV (29% of the mean size) in rev-vdW-DF2, 0.49 (43%) in r²SCAN+rVV10, 0.33 (29%) in optB88-vdW and 0.29 (25%) in RPBE. In rev-vdW-DF2, all of them were too strong. RPBE's error is mostly that of NH₃ and two alkanes, which it binds too weakly or not at all. In rev-vdW-DF2, 7 differences between them of over 0.2 eV (0.61 on average) were 25% off, and 100% had the right sign. So rev-vdW-DF2 missed our pass mark (0.2 eV and 25%, with differences under 50% off and 85% right in sign). Trends between faces are barely tested. No measured case had a halogen, a precursor or a large ligand, or was on Mo or a compound.", "That check is of clean faces. Among spectators only two values were checked, water's binding among O on Ru and CO's barrier to burning among O on Rh (with 0.44 of a layer, against the measured 0.5), and the mean absolute error was 0.18 eV (20% of the mean size) in rev-vdW-DF2, 0.33 (37%) in r²SCAN+rVV10, 0.18 (21%) in optB88-vdW and 0.27 (30%) in RPBE. These are too few for a pass.", "A lower arrangement may exist. A fragment that is no step's reactant has seldom had such a start.", "Of 161 random states and tops on covered faces, a search twice as long from another seed found one lower by over 0.1 eV for 29 (18%), by 1.12 eV at most, and only a higher one for 25. It found one for 1 of the 2 that had none.", "In 14 random cases with no spin in the narrower cells, VASP's r²SCAN+rVV10 gave the saddles' heights over their two ends within 0.008 eV of this program's on average (1.0% of their mean size), and 0.04 eV at worst."], "search": "The learned potential PET-MAD relaxed 56 starts, and then 32 changes to the lowest. Another learned potential relaxed the lowest again. DFT relaxed 3 of the proposed structures.", "reaction": "H2O(g) → O* + H2(g)", "its_energy_eV": {"covered": {"rev-vdW-DF2": 0.76, "r²SCAN+rVV10": 0.7, "optB88-vdW": 0.74, "RPBE": 1.25, "range": "0.55 eV, 64% of their mean size (0.06 eV without RPBE)", "signs": "agree"}, "clean": {"rev-vdW-DF2": 0.21, "r²SCAN+rVV10": 0.17, "optB88-vdW": 0.16, "RPBE": 0.61}}, "rise_from_the_clean_face_eV": {"rev-vdW-DF2": 0.55, "r²SCAN+rVV10": 0.54, "optB88-vdW": 0.58, "RPBE": 0.64, "range": "0.10 eV, 17% of their mean size (0.04 eV without RPBE)", "signs": "agree"}, "in_rev-vdW-DF2": {"bonded": "O to 3 Rh", "bonded_on_the_clean_face": "O to 3 Rh", "bonds_to_the_slab_Å": {"O1–Rh(s)": [1.96, 1.99, 1.99]}, "bader_charge_e": -0.69, "work_function_eV": {"the_layer_alone": 6.18, "with_it": 6.28}, "wavenumbers_cm-1": "370 434 510", "to_the_nearest_spectators_Å": ["O1–O(l) 2.70", "O1–O(l) 2.71", "O1–O(l) 4.32"], "structure_Å": "O1 0.00 0.00 1.14; Rh(s) -0.07 -1.59 -0.05; Rh(s) -1.41 0.73 -0.05; Rh(s) 1.29 0.74 -0.13; O(l) -1.35 2.34 1.12; O(l) 1.36 -2.34 1.12; O(l) -2.79 -3.30 1.14"}, "run_times": ["a search for a fragment's layers with the learned potential PET-MAD (84 atoms): 712 s on 16 vCPUs (AMD EPYC).", "anneals by molecular dynamics, and relaxations with a learned potential, and not DFT (70 atoms): 103 s on one shared H100.", "relaxations with a learned potential, and not DFT, 2 runs (70 to 71 atoms): 1 s each on one shared H100.", "rev-vdW-DF2 relaxation of a slab in our DFT code, 7 runs (70 to 71 atoms): 29 to 56 s each on 16 vCPUs (AMD EPYC).", "rev-vdW-DF2 single point on a slab in our DFT code, with a search for lower electronic states, 4 runs (70 to 71 atoms): 15 to 224 s each on 16 vCPUs (AMD EPYC).", "a search for a fragment's poses with the learned potential PET-MAD (65 atoms): 32 s on 16 vCPUs (AMD EPYC).", "a search for a fragment's poses among spectators with the learned potential PET-MAD (71 atoms): 92 s on 16 vCPUs (AMD EPYC).", "r²SCAN+rVV10 single point on a slab in our DFT code, with a search for lower electronic states, 2 runs (70 to 71 atoms): 103 to 129 s each on 16 vCPUs (AMD EPYC).", "optB88-vdW single point on a slab in our DFT code, with a search for lower electronic states, 2 runs (70 to 71 atoms): 38 to 44 s each on 16 vCPUs (AMD EPYC).", "RPBE single point on a slab in our DFT code, with a search for lower electronic states, 2 runs (70 to 71 atoms): 26 to 27 s each on 16 vCPUs (AMD EPYC).", "rev-vdW-DF2 force constants of an adsorbate by finite differences in our DFT code (71 atoms): 63 s on 16 vCPUs (AMD EPYC)."]}